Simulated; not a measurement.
{"formula": "Sr2CaF7", "space_group": "C2/m", "property": "phonon spectrum", "method": {"name": "harmonic phonons by finite displacements in r²SCAN", "program": "Our DFT code for the forces and phonopy 4.13 for the interpolation, with our own scripts for the force constants and sums", "known_error": "In our tests of r²SCAN, 11 of 136 crystals with a measured structure had an imaginary mode, and in 7 crystals whose lowest mode was at 20i to 73i cm⁻¹, VASP's lay within 9 cm⁻¹ of it."}, "notes": ["The force constants are from frozen waves at 6 distinct wavevectors, on a superlattice that is at least 8 Å across.", "The zone's boundary is listed only where a wave doubles the cell.", "The dispersion's lines are in the reciprocal axes of the conventional cell, and run from Γ up to the wave that doubles the primitive cell. A point with * is interpolated, which is least sure for the lowest branches, and can make a real mode imaginary. On a superlattice under 10 Å across, a low mode with * can be off by half or more, as one was in our test of HfVGe. Without the LO–TO splitting, its longitudinal modes may be too low at ζ = 0, and any interpolated point is less sure.", "A negative frequency is an imaginary one.", "Wavevectors q are in the reciprocal axes of the conventional cell.", "The remaining notes are on the crystal's structure and ground state.", "Where the moments lie on non-metals, the gap in r²SCAN can be far narrower than a hybrid functional's.", "r²SCAN can choose the wrong magnetic order, or give one to a crystal that really has none."], "caution": "Some of these results are doubtful; see the notes after them.", "structure": {"cell": {"a": 7.019, "b": 4.021, "c": 9.998, "beta": 92.13}, "sites": [["Sr", "4i", 0.3182, 0, 0.6769], ["Ca", "2a", 0, 0, 0], ["F", "2c", 0, 0, 0.5], ["F", "4i", 0.0111, 0, 0.2298], ["F", "4i", 0.3297, 0, 0.927], ["F", "4i", 0.3533, 0, 0.4076]], "relaxed_in": "r²SCAN", "starting_structure": "a calculated one from the Alexandria database"}, "values": {"has_imaginary_modes": true, "most_imaginary_frequency_cm-1": -436, "most_imaginary_at": "q = (1, 0, 1/2)", "highest_frequency_cm-1": 367, "optical_frequencies_at_gamma_cm-1": [-432, 86, 93, 98, 109, 118, 129, 142, 181, 184, 193, 195, 199, 218, 230, 234, 250, 252, 276, 281, 282, 285, 291, 309, 313, 334, 362], "frequencies_at_zone_boundary_cm-1": {"q = (1, 0, 1/2)": [-436, -48, 75, 93, 118, 119, 133, 134, 138, 148, 160, 167, 177, 180, 188, 204, 210, 220, 220, 239, 260, 275, 289, 294, 300, 308, 317, 323, 342, 367], "q = (1, 0, 0)": [-436, -55, 76, 106, 108, 117, 123, 136, 144, 152, 159, 165, 168, 193, 195, 201, 201, 217, 227, 234, 264, 280, 286, 293, 299, 301, 316, 327, 352, 361], "q = (0, 0, 1/2)": [-433, 46, 46, 55, 76, 85, 86, 107, 111, 128, 140, 185, 191, 193, 195, 208, 216, 228, 232, 251, 259, 274, 275, 282, 288, 293, 302, 313, 340, 364], "q = (1/2, 1/2, 0)": [-111, 56, 101, 102, 108, 120, 137, 143, 145, 155, 160, 168, 198, 201, 202, 212, 224, 231, 234, 252, 257, 273, 286, 291, 297, 311, 315, 319, 347, 360], "q = (1/2, 1/2, 1/2)": [-108, 52, 94, 105, 113, 114, 141, 142, 150, 158, 159, 166, 198, 201, 209, 210, 214, 218, 248, 259, 260, 277, 279, 288, 292, 312, 317, 324, 339, 363]}, "dispersion_cm-1": {"(ζ, 0, 0)": {"ζ = 0": [-432, 0, 0, 0, 86, 93, 98, 109, 118, 129, 142, 181, 184, 193, 195, 199, 218, 230, 234, 250, 252, 276, 281, 282, 285, 291, 309, 313, 334, 362], "ζ = 1/2*": [-434, 51, 58, 61, 99, 100, 122, 127, 131, 144, 151, 168, 171, 184, 188, 200, 225, 229, 234, 238, 258, 267, 285, 286, 297, 297, 314, 321, 342, 358], "ζ = 1": [-436, -55, 76, 106, 108, 117, 123, 136, 144, 152, 159, 165, 168, 193, 195, 201, 201, 217, 227, 234, 264, 280, 286, 293, 299, 301, 316, 327, 352, 361]}, "(0, ζ, 0)": {"ζ = 0": [-432, 0, 0, 0, 86, 93, 98, 109, 118, 129, 142, 181, 184, 193, 195, 199, 218, 230, 234, 250, 252, 276, 281, 282, 285, 291, 309, 313, 334, 362], "ζ = 1/2*": [-107, 40, 93, 98, 122, 126, 141, 143, 146, 152, 169, 181, 187, 196, 200, 205, 221, 229, 247, 248, 252, 278, 285, 292, 298, 310, 319, 325, 342, 353], "ζ = 1": [-436, -55, 76, 106, 108, 117, 123, 136, 144, 152, 159, 165, 168, 193, 195, 201, 201, 217, 227, 234, 264, 280, 286, 293, 299, 301, 316, 327, 352, 361]}, "(0, 0, ζ)": {"ζ = 0": [-432, 0, 0, 0, 86, 93, 98, 109, 118, 129, 142, 181, 184, 193, 195, 199, 218, 230, 234, 250, 252, 276, 281, 282, 285, 291, 309, 313, 334, 362], "ζ = 1/4*": [-433, 26, 29, 46, 72, 88, 101, 108, 119, 124, 141, 185, 186, 193, 197, 201, 218, 229, 233, 250, 256, 275, 278, 282, 287, 292, 305, 313, 337, 363], "ζ = 11/24*": [-433, 44, 45, 56, 76, 80, 91, 107, 111, 127, 140, 185, 191, 193, 195, 207, 216, 228, 232, 251, 259, 274, 275, 282, 288, 293, 302, 313, 340, 364], "ζ = 1/2": [-433, 46, 46, 55, 76, 85, 86, 107, 111, 128, 140, 185, 191, 193, 195, 208, 216, 228, 232, 251, 259, 274, 275, 282, 288, 293, 302, 313, 340, 364]}}, "density_of_states": {"bin_width_cm-1": 20, "percent_of_modes": [0, 1, 2, 3, 5, 6, 7, 8, 8, 9, 6, 7, 6, 5, 8, 8, 4, 5, 1], "percent_imaginary": 4.6}, "mean_frequency_cm-1": null, "zero_point_energy_meV_per_atom": null, "vibrational_entropy_J_per_K_mol_atoms": null, "isochoric_heat_capacity_J_per_K_mol_atoms": null}, "ground_state": {"method": "r²SCAN", "program": "our DFT code", "energy_above_hull_meV_per_atom": 65, "magnetic_order": "ferromagnetic", "kind_of_order_is_decided_in_this_method": false}, "notes_on_the_results": {"notes": ["With so small a gap the electrons are smeared by 0.15 eV, as a metal's are, which can put some of them across it.", "The band gap in r²SCAN is too small for Born charges, so the LO–TO splitting is left out near Γ, and the top of each band of modes may be too low. So may the highest frequency, and any gap between the bands may be too wide or not be real.", "There are imaginary modes at 6 of the 6 wavevectors that were calculated. The lowest calculated mode is 436i cm⁻¹ at q = (1, 0, 1/2). It has 99% of its kinetic energy on F, and moves the atoms mostly along b. F moves furthest. So the crystal, as calculated, would distort at 0 K.", "The sums over the modes don't count as values, since they need every mode to be real. With every imaginary mode, which is 4.6% of all, taken as a real one of the same size, the sums over the zone give a mean frequency of 209 cm⁻¹, a zero-point energy of 38.9 meV per atom, and at 298 K an entropy of 28.7 and a heat capacity of 22.7 J/(K·mol of atoms).", "In a magnet with a gap, an imaginary mode of over half the spectrum's highest frequency may mean that the electrons' calculated state is itself unstable, or nearly so, to another order of charges or orbitals. Its size may then be far off, and it needn't show that the real crystal distorts.", "The forces are those of its calculated ferromagnetic order at 0 K.", "The remaining notes are on the crystal's structure and ground state.", "The crystal's relaxation began in space group R-3m with 10 atoms in the primitive cell, and didn't keep that symmetry.", "The magnetic order is undecided, since the lowest states are too close to rank with confidence."]}, "run_times": {"this_property": ["Our DFT code, r²SCAN single point, 90 runs (spin-polarised): from 14 s (10 atoms, 432 k-points) to 2.4 min (20 atoms, 216 k-points) on 16 vCPUs, summing to 79 min.", "phonopy, phonon spectrum and thermal properties from given force constants (10 atoms): 2 s on 4 vCPUs (AMD EPYC).", "phonopy, phonon density of states from given force constants (10 atoms): 2 s on 4 vCPUs (AMD EPYC).", "phonopy, phonon dispersion from given force constants (10 atoms): 1 s on 4 vCPUs (AMD EPYC).", "Together these used 21 vCPU-hours."]}}